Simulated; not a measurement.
{"formula": "TmTiGe", "space_group": "P4/nmm", "property": "orbital make-up of the electronic states", "method": {"name": "r²SCAN, with Löwdin's projections of the states", "program": "our DFT code", "known_error": "In our tests on 61 crystals, our DFT code and VASP agreed within 0.05 eV on a centre and 1 point on a share nine times in ten, but another choice of orbitals often changes a share by 10 to 60% of itself, and typically moves a centre by 0.1 eV, or by 0.3 for an early metal's d and 0.7 for a metal's p."}, "notes": ["Our DFT code projects the states on free atoms' orbitals, made orthogonal by Löwdin's method, and our own script averages over energy, so counts and shares are approximate.", "A shell's centre is the mean energy of the middle 80% of its filled states, over all its element's atoms, and its marks are the means around their 10% and 90% points. Its count includes its share of the bonds, so a formally empty shell has one too.", "Energies are from the Fermi level, and states are counted down to −17 eV. A shell may have gaps between its marks, so its centre is a mean and needn't be a level. Weight in a distant band can pull a mark far out, and the centre too.", "Densities of states are of both spins, and are converged to about 5%, except beside narrow peaks and in dips. Those at the Fermi level are averaged over about 0.1 eV, so beside a steep edge they take in its tail.", "The rest of the states lies in shells that aren't named, such as most elements' outer s, or in no orbital, as between the atoms. Most metals' empty p shells aren't projected on, so their neighbours' counts and shares take in part of that weight.", "The d shell of Tm is wide enough to take in part of the neighbours' states, so its weight in the filled states and at the Fermi level can be too high.", "The remaining notes are on the crystal's structure and ground state.", "Tm is calculated as trivalent, with its 4f electrons held in the core, so their moment and levels are left out. Its PAW file is pslibrary's, regenerated with an added f projector that was set by agreement with VASP.", "r²SCAN can give a metal moments that are too large, or that the real one lacks, and can choose the wrong order."], "caution": "The crystal's structure or ground state is in some doubt; see the notes after the results.", "values": {"filled_shells": {"Tm 5d": {"electrons_per_atom": 2.1, "centre_eV": -2.07, "lower_mark_eV": -6.8, "upper_mark_eV": -0.4}, "Ti 3d": {"electrons_per_atom": 2.9, "centre_eV": -1.41, "lower_mark_eV": -3.7, "upper_mark_eV": -0.5}, "Ge 4s": {"electrons_per_atom": 1.3, "centre_eV": -8.76, "lower_mark_eV": -9.4, "upper_mark_eV": -7.0}, "Ge 4p": {"electrons_per_atom": 3.3, "centre_eV": -2.55, "lower_mark_eV": -4.2, "upper_mark_eV": -1.1}}, "states_at_the_fermi_level_per_eV_per_atom": 0.39, "mean_states_per_eV_per_atom_in_ranges_from_the_fermi_level": {"−1.5 to 0 eV": 0.74, "−0.3 to 0 eV": 0.39, "0 to 0.3 eV": 0.47, "0 to 1.5 eV": 0.68}, "shares_at_the_fermi_level_percent": {"Tm 5d": 44, "Ti 3d": 41, "Ge 4p": 8, "the rest": 6}, "states_at_the_fermi_level_per_eV_per_atom_of_its_element": {"Tm 5d": 0.52, "Ti 3d": 0.49, "Ge 4s": 0.006, "Ge 4p": 0.093}}, "structure": {"origin_choice": 2, "cell": {"a": 4.004, "c": 7.586}, "sites": [["Tm", "2c", 0.25, 0.25, 0.3469], ["Ti", "2a", 0.75, 0.25, 0], ["Ge", "2c", 0.25, 0.25, 0.7515]], "relaxed_in": "r²SCAN", "starting_structure": "a calculated one from the Materials Project"}, "ground_state": {"method": "r²SCAN", "program": "our DFT code", "energy_above_hull_meV_per_atom": 0, "magnetic_order_without_4f_moments": "ferromagnetic"}, "notes_on_the_results": {"notes": ["Within 1.5 eV of the Fermi level the density of states, per eV and atom and averaged over about 0.1 eV, is highest (1.79) at −0.80 eV. It stays above half of that from −0.97 to −0.58 eV. Within 1.5 eV of the Fermi level it is lowest (0.33) at −1.35 eV.", "The remaining notes are on the crystal's structure and ground state.", "Learned potentials relaxed some other structures of this formula and put them higher, and DFT didn't calculate them, so one may still be lower."]}, "run_times": {"this_property": ["Our DFT code, r²SCAN single point with density of states (6 atoms, 405 k-points, 2,304-point k-mesh for the density of states, spin-polarised): 25 s on 16 vCPUs (AMD EPYC)."]}}